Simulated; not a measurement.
{"material": "amorphous Fe₃₉Co₃₄B₂₇", "nominal_atomic_percent": {"B": 27.0, "Co": 34.0, "Fe": 39.0}, "how_its_cells_were_made": "The learned potential PET-OMat-S 1.0 cooled 4 melts of about 100 atoms (starting temperature 2500 to 2800 K) at 70 to 78 K/ps, with its pressure corrected to DFT's, to 45% of their starting temperature, and then to 300 K in a few ps. VASP, in r²SCAN at one k-point, with collinear spin from a ferromagnetic start, then relaxed each glass's atoms and volume at 0 K. So fast a quench leaves more disorder than a real glass has, and the composition may really crystallise or unmix.", "cell": "Number 1 of 4. One cell's values scatter about the glass's.", "atoms_in_the_cell": {"B": 27, "Co": 33, "Fe": 38}, "structure": {"method": "A learned potential's quench, relaxed in r²SCAN by VASP.", "cubic_cell_side_angstrom": 9.835, "positions_angstrom": {"B": [[4.05, 4.24, 7.78], [9.8, 0.72, 2.02], [6.46, 4.03, 4.32], [6.27, 1.4, 7.32], [8.1, 1.14, 2.33], [5.25, 2.67, 4.63], [5.38, 2.76, 1.55], [5.65, 5.54, 4.27], [3.22, 7.4, 2.61], [6.08, 8.73, 5.15], [2.81, 4.24, 4.64], [1.17, 6.85, 6.23], [8.89, 9.17, 9.33], [1.41, 1.35, 8.71], [7.94, 7.81, 3.19], [0.07, 0.88, 5.7], [8.26, 3.87, 6.85], [7.21, 6.73, 7.21], [9.75, 4.9, 3.36], [9.06, 3.42, 9.64], [3.56, 0.45, 5.97], [8.9, 2.21, 6.26], [1.28, 5.35, 7.2], [6.48, 5.41, 0.06], [2.36, 4.32, 0.57], [1.42, 9.39, 7.93], [6.3, 8.41, 1.4]], "Co": [[3.68, 6.07, 4.14], [4.06, 7.67, 8.22], [9.23, 5.88, 6.74], [9.54, 0.62, 7.8], [2.73, 8.54, 6.53], [9.44, 9.22, 3.87], [3.61, 5.48, 1.77], [8.76, 3.92, 4.86], [4.44, 3.86, 3.33], [0.94, 9.64, 0.09], [6.98, 5.2, 6.03], [9.45, 7.19, 0.05], [7.92, 2.38, 8.17], [2.98, 5.59, 8.94], [2.8, 2.86, 8.82], [9.69, 6.94, 2.87], [3.27, 2.22, 4.78], [4.43, 8.96, 2.07], [5.09, 9.17, 9.64], [3.4, 2.87, 1.44], [7.16, 0.11, 8.65], [1.85, 1.28, 6.72], [8.04, 5.02, 8.65], [9.18, 4.95, 1.35], [1.68, 1.5, 2.69], [5.27, 9.36, 7.09], [6.64, 2.42, 3.11], [5.05, 6.82, 0.66], [1.35, 7.31, 8.24], [3.27, 0.26, 8.4], [0.92, 2.71, 4.84], [1.12, 5.26, 4.95], [8.61, 1.52, 4.27]], "Fe": [[0.32, 3.21, 7.7], [9.24, 2.96, 2.49], [0.99, 2.65, 0.63], [3.98, 8.77, 4.39], [4.45, 1.3, 2.95], [2.84, 8.0, 0.38], [7.76, 5.72, 3.7], [1.74, 7.48, 4.3], [5.2, 1.73, 9.24], [0.7, 4.96, 9.23], [7.12, 3.32, 0.57], [3.11, 0.7, 0.82], [6.88, 2.63, 5.8], [6.81, 9.57, 3.43], [6.35, 0.74, 1.24], [1.8, 4.04, 2.8], [8.43, 8.99, 1.47], [1.51, 6.31, 1.35], [7.72, 0.15, 6.15], [4.69, 4.34, 5.78], [6.09, 3.62, 7.85], [8.78, 1.35, 0.28], [1.53, 8.86, 2.31], [6.89, 7.56, 9.15], [1.86, 0.21, 4.6], [5.48, 0.81, 5.15], [5.8, 7.33, 3.29], [2.39, 3.73, 6.6], [5.42, 5.86, 8.04], [4.74, 4.24, 0.03], [0.38, 8.71, 6.12], [8.64, 8.06, 7.66], [4.33, 2.12, 6.97], [3.12, 6.11, 6.52], [6.16, 4.85, 2.13], [7.53, 6.68, 1.43], [5.31, 7.01, 5.91], [7.82, 7.65, 5.29]]}}, "density": {"method": "The volume that VASP's r²SCAN gave after the learned potential's quench.", "known_error": "Against 31 measured amorphous metals it was 3% high on average, and its root-mean-square error in a change was 9%.", "g_per_cm3": 7.61}}